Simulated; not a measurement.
{"formula": "RbLiAgBr3", "space_group": "P2_1/m", "property": "relaxed structure and formation energy", "method": {"name": "r²SCAN+rVV10", "program": "dft"}, "notes": ["A learned potential took the relaxation's first steps, and DFT finished it. No distortion of lower symmetry was looked for, except any that an order of spins or orbitals brings, so the crystal may be unstable against one.", "The hull is built from a list of measured and predicted phases of these elements, in the same method. Most of those were relaxed by a learned potential and then loosely by DFT, which in a few left the potential's cell as it was.", "In our tests the cohesive energies of 22 transition metals missed by 0.4 eV per atom on average, and a compound carries its elements' errors in proportion.", "A label such as Br1 counts that element's sites, in the structure's order.", "The formation energy is relative to bcc Rb, bcc Li, fcc Ag and solid Br₂.", "Our list of phases has no other structure of this formula, so none was compared.", "r²SCAN+rVV10 puts Cu's and Ag's filled d levels too high, so such a compound's gap is typically 1 to 2 eV too narrow, and can close."], "values": {"formation_energy_eV_per_atom": -1.362, "energy_above_hull_meV_per_atom": 30, "cohesive_energy_eV_per_atom": 3.04, "band_gap_eV": 3.05, "gap_is_direct": false, "least_direct_gap_eV": 3.07, "density_g_per_cm3": 4.26, "volume_Å3_per_atom": 28.58, "magnetic_order": "none", "dimensions_of_bonding": 3, "is_polar": false, "nearest_neighbours_Å": {"Li–Br": 2.53, "Ag–Br": 2.76, "Rb–Br": 3.38}, "neighbours": {"Rb": "7 Br (2 at 3.38, 3 at 3.44 and 2 at 3.45 Å)", "Li": "5 Br (4 at 2.53 to 2.68 and 1 at 3.10 Å) [LiBr₅ trigonal bipyramid]", "Ag": "5 Br (1 at 2.76, 2 at 2.85 and 2 at 2.91 Å) and 2 Ag at 3.19 Å", "Br1": "1 Li at 2.54 Å, 2 Ag at 2.91 Å and 3 Rb (1 at 3.44 and 2 at 3.45 Å)", "Br2": "3 Ag (1 at 2.76 and 2 at 2.85 Å), 1 Li at 3.10 Å and 2 Rb at 3.38 Å", "Br3": "3 Li (2 at 2.53 and 1 at 2.68 Å) and 2 Rb at 3.44 Å"}, "shortest_distances_of_other_pairs_Å": {"Li–Li": 3.53, "Li–Ag": 3.54}, "lowest_mixture_of_other_formulas": [{"formula": "Rb2AgBr3", "space_group": "Pnma", "share_of_atoms": 0.5, "formation_energy_eV_per_atom": -1.481, "structure_is_from": "the Materials Project"}, {"formula": "LiBr", "space_group": "Fm-3m", "share_of_atoms": 0.333, "formation_energy_eV_per_atom": -1.736, "structure_is_from": "the Materials Project"}, {"formula": "AgBr", "space_group": "Fm-3m", "share_of_atoms": 0.167, "formation_energy_eV_per_atom": -0.436, "structure_is_from": "the Materials Project"}], "energy_above_that_mixture_meV_per_atom": 30}, "structure": {"cell": {"a": 8.675, "b": 4.222, "c": 9.955, "beta": 109.85}, "sites": [["Rb", "2e", 0.2052, 0.25, 0.2426], ["Li", "2e", 0.1363, 0.25, 0.6279], ["Ag", "2e", 0.6321, 0.25, 0.0911], ["Br", "2e", 0.1278, 0.25, 0.88], ["Br", "2e", 0.5093, 0.25, 0.7967], ["Br", "2e", 0.8124, 0.25, 0.4897]], "relaxed_in": "r²SCAN+rVV10", "before_relaxation": {"source": "a calculated one from the Alexandria database", "space_group": "P2_1/m", "cell": {"a": 9.033, "b": 4.298, "c": 10.121, "beta": 106.86}, "sites": [["Rb", "2e", 0.2124, 0.25, 0.2338], ["Li", "2e", 0.1151, 0.25, 0.6166], ["Ag", "2e", 0.6609, 0.25, 0.1118], ["Br", "2e", 0.1149, 0.25, 0.8662], ["Br", "2e", 0.5163, 0.25, 0.8221], ["Br", "2e", 0.8147, 0.25, 0.4894]]}}, "notes_on_the_results": {"notes": ["Through its 5 Br, Li shares edges with 2 Li and 2 Ag, and corners with 2 Li (Li–Br–Li 113°) and 1 Ag. Through its 5 Br, Ag shares edges with 2 Li and 4 Ag, and a corner with 1 Li. That count leaves out Rb.", "No moments survive from a start with parallel spins.", "The band gap is indirect, from the zone-boundary point k = (0.5, 0, −0.5) to Γ. The least direct gap lies at Γ. Here k is in the reciprocal axes of the conventional cell."], "on_the_method": {"known_error": "On compounds with a large volume per atom in our tests, it missed measured formation enthalpies by 0.06 eV per atom and volumes by 1.7% on average. Its competing phases and elements may have used any of our builds. Put on one zero, their energies agreed within 0.13 meV per atom in nine of ten, but about one magnetic run in fifty ended in another state."}}, "run_times": {"relaxation_and_ground_state": ["The learned potential PET-MAD, first guess at the structure, which DFT may not use (12 atoms): 20 s on 4 vCPUs (Intel Xeon).", "r²SCAN+rVV10 single point (12 atoms, 30 k-points, spin-polarised): 13 s on 4 vCPUs (Intel Xeon).", "r²SCAN+rVV10 single point (12 atoms, 120 k-points): 11 s on 16 vCPUs (Intel Xeon).", "r²SCAN+rVV10 relaxation (12 atoms, 30 k-points, 9 steps): 8 s on 16 vCPUs (Intel Xeon).", "r²SCAN+rVV10 single point with band energies, 2 runs (12 atoms, 32 k-points): 8 s (bands at 73 k-points) and 8 s (bands at 35 k-points) on 16 vCPUs (Intel Xeon).", "Together these used 12 vCPU-minutes."]}}